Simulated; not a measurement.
{"formula": "MgHfZrIn", "space_group": "P4/nmm", "property": "optical response and colour of a metal", "method": {"name": "r²SCAN", "program": "dft", "known_error": "In our tests on 21 metals, its reflectance near 633 nm missed the measured one by 4 percentage points in the median, but by 19 to 28 in copper, TiN and AuAl₂, and in an earlier test by 38 in VN."}, "notes": ["The spectrum is that of independent particles, without local fields or spin–orbit coupling. The free electrons' damping isn't calculated, but taken as 0.1 eV. The transitions between bands are smeared by 0.1 eV, and their lifetimes, which would smooth peaks and dips, are left out.", "A reflectance is a flat surface's at normal incidence, and the colour is that of its mirror reflection in daylight. They and ε are means over polarisations. The film is free-standing and has that mean ε, and the sunlight is AM1.5G. The sphere is far smaller than the wavelength, and a value for a range is a mean over photon energy.", "The lowest plasmon is taken as the first energy at which ε₁ rises through zero with an ε₂ under 2, or under 5 if that zero is sharp. The strongest peak of energy loss can lie far higher. Over 8 eV ε₁ often grazes zero, so the plasmon can be many eV wide, and another zero could have counted. Its energy hasn't been tested against measurement."], "structure": {"origin_choice": 2, "cell": {"a": 4.417, "c": 9.02}, "sites": [["Mg", "2a", 0.75, 0.25, 0], ["Hf", "2b", 0.75, 0.25, 0.5], ["Zr", "2c", 0.25, 0.25, 0.2529], ["In", "2c", 0.25, 0.25, 0.7516]], "relaxed_in": "r²SCAN", "starting_structure": "a calculated one from the Alexandria database"}, "values": {"unscreened_plasma_energy_of_free_electrons_eV": 2.87, "least_unscreened_plasma_energy_over_polarisations_eV": 2.63, "polarisation_of_plasmon_and_onset": "across c", "lowest_plasmon_eV": 14.05, "interband_onset_eV": null, "reflectance_percent": {"450 nm": 58, "550 nm": 61, "633 nm": 60, "650 nm": 60}, "permittivity_at_633_nm": {"ε1": -3.0, "ε2": 27}, "interband_ε2": {"0.5 eV": 52, "0.75 eV": 52, "1 eV": 45, "1.25 eV": 40, "1.5 eV": 30, "2 eV": 26, "3 eV": 11, "5 eV": 6.9}, "plasmonic_quality_−ε1/ε2_at_633_nm": 0.11, "colour_CIELAB": {"L*": 82, "a*": -1, "b*": 2, "C*": 3}, "sunlight_absorbed_by_an_opaque_piece_percent": 39, "daylight_through_a_10_nm_film_percent": 18, "width_of_hyperbolic_range_eV": 0.0, "absorption_of_a_small_sphere_in_water_um2_per_um3": {"400 to 700 nm": 16, "700 to 1350 nm": 4.1}, "mean_interband_ε2_from_800_to_2500_nm": 44}, "ground_state": {"method": "r²SCAN", "program": "dft", "energy_above_hull_meV_per_atom": 92, "magnetic_order": "none"}, "notes_on_the_results": {"notes": ["The free electrons' plasma energy is 2.87 eV (3.0 across c and 2.6 along c). The plasmon is given for light polarised across c, where the crystal conducts best. That polarisation's ε₁ first rises through zero at 0.38 eV, but with an ε₂ of 67 that is too damped to count as a plasmon. The lowest zero that is sharp, or has little loss, is the plasmon at 14.05 eV.", "Up to 8 eV, the mean ε₂ of the transitions between bands has a local peak of 14 at 3.9 eV. For light polarised across c, the ε₂ of the transitions between bands is already over 1 at 0.3 eV, the lowest energy that is looked at, so no onset is given. A clear window, in which it stays under 1 just above the plasmon, is looked for only where the plasmon lies under 5 eV.", "At 633 nm, depending on the polarisation, it reflects 57% across c and 66% along c, a contrast of 9 points.", "Between 0.5 and 5 eV, a small sphere of it in water absorbs with its most prominent peak at 4.88 eV, where its cross-section for each volume is 90 μm² per μm³ and ε is −3.1 + 3.4i for the polarisation that absorbs most. The sphere's plasmon needs ε₁ near −3.5 and a small ε₂.", "From 3.12 eV to 3.87 eV, ε₁ is negative for one polarisation and positive for another, and that is the widest of several such stretches. But to count as hyperbolic it has to be larger in size than ε₂ in both, and no such range is 0.05 eV wide. Within that stretch it comes nearest at 3.68 eV, where ε is 3.6 + 12i across c and −5.6 + 10i along c."]}, "run_times": {"this_property": ["r²SCAN single point with independent-particle optics (8 atoms, 384 k-points, 192-point k-mesh for the optics, 133 bands, k·p interpolation between the k-points): 49 s on 4 vCPUs (AMD EPYC)."]}}